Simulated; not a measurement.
{"molecule": "GeBr3", "what": "The cross section and rate for the ionisation of tribromogermyl radical by electrons, with its polarisability, in the gas", "formula": "Br3Ge", "about": "Each species is calculated as one molecule in vacuum, in its lowest form found. Molecules are chosen to fill series, and some have never been made.", "series": ["The ions of MBr3, in the gas", "The ions of GeBr2X, in the gas", "The ions of GeX3, in the gas", "The ions of GeH₃₋ₙBrₙ, in the gas", "The ions of GeMe₃₋ₙBrₙ, in the gas", "The ions of GeF₃₋ₙBrₙ, in the gas", "The ions of GeCl₃₋ₙBrₙ, in the gas", "The ions of GeBrₙ, in the gas", "The ions of GeBr₃₋ₙIₙ, in the gas"], "method": {"structure": "The lowest form found of the neutral, a doublet, from starts that the learned potential OrbMol-v2 proposed. It was relaxed in ωB97X-D3(BJ), in PySCF.", "cross_section": "The binary-encounter-Bethe (BEB) model of Kim and Rudd (Phys. Rev. A 50, 3954), a formula with no fitted constant, on the binding and kinetic energies of Hartree–Fock orbitals from PySCF 2.15.1. Those are in def2-TZVP. The level with the largest share (92%) of the orbital that ωB97X-D3(BJ)'s ion lacks is moved to ωB97M-V's vertical ionisation energy, as is any that lies above that, and the others keep Hartree–Fock's energies, which are often too deep. The rates depend strongly on those levels, so they're rougher than the peak. It's the total over all the ions that a collision gives, but leaves out excitation followed by autoionisation. Orbitals of like energies are listed together. Atoms beyond Ne have that basis uncontracted, and SBKJC core potentials, after Huo and Kim (Chem. Phys. Lett. 319, 576). Ionisation from those cores is left out.", "on_G₀W₀'s_levels": "The same sum, on ωB97X-D3(BJ)'s orbitals in that basis, with their binding energies from PySCF's G₀W₀ (density-fitted, by analytic continuation), and with no level moved. Each estimates a band of the photoelectron spectrum, without spin–orbit coupling, though beyond about 20 eV a real band often breaks up into satellites. Levels that DFT puts deeper than 40 eV only keep DFT's energies, and are marked so. A level's make-up is Löwdin's, in the free atoms' orbitals. Each spin has levels of its own, which only roughly stand for the ion's multiplets.", "dipole_and_polarisability": "ωB97M-V without its VV10 term, in PySCF, with all electrons in x2c-TZVPPall and diffuse functions. The polarisability is the electronic part alone, from the dipole in small static fields."}, "checks_against_measurements": ["On 13 measured peak cross sections of main-group molecules (etchants, CO2 and halides of Si, Ga, Ge and Sn), BEB on Hartree–Fock's levels is off by a mean of 1.54 Å² (20.6%), and it misses the limits that were set beforehand (20% in values, 50% in their differences, and 85% of those with the right sign). Its mean signed error is -9.8%, and its largest is 3.71 Å². Its differences between related molecules are 38% off, and 10 of the 11 that are clearly not zero have the right sign. On those 13, BEB on G₀W₀'s levels is off by 22.7%, and misses the limits too. On 7 more (alcohols, oxides of nitrogen and C2H2), which are too few to judge, the two are off by 12.5% and 20.6%, or 16.1% and 19.5% with a rough value for SiMe4.", "The rates, and the cross sections away from the peak, aren't checked.", "On 240 measured photoelectron bands up to 20 eV, of 50 small closed-shell molecules with no metal (matched in order), G₀W₀ is off by a mean of 0.24 eV (1.6%) and at most 1.0 eV, which passes the limit of 3% that was set beforehand. On 58 measured first bands of closed shells, many with heavy atoms, G₀W₀ is off by a mean of 0.15 eV (1.3%) and at most 0.5 eV, which passes the limit of 3% that was set beforehand. Radicals' aren't checked.", "On 16 measured polarisabilities (of hydrides, halides, three metallocenes and OsO4), ωB97M-V is off by a mean of 0.31 Å³ (3.6%), which passes the limit of 6% that was set beforehand, as do its trends. It had no case like this one, so this counts as unchecked."], "vertical_ionisation_energy_eV": {"ωB97M-V": 9.11, "PBE0-D3(BJ)": 9.05, "r²SCAN-D4": 9.06, "B2GP-PLYP-D3(BJ)": 9.0, "CCSD(T)": 9.01}, "Hartree–Fock_orbitals_[binding_eV,kinetic_eV,electrons]": [[9.9, 18.2, 1, "moved to the ionisation energy"], [11.6, 18.9, 4], [11.8, 18.2, 4], [12.4, 17.5, 2], [12.7, 15.5, 1], [13.4, 14.6, 1], [13.7, 16.2, 2], [14.3, 16.8, 2], [18.2, 13.5, 1], [19.5, 12.7, 1], [28.3, 13.4, 4], [29.3, 11.4, 2]], "BEB_cross_section_Å²": {"10 eV": 0.1, "12 eV": 0.467, "15 eV": 2.81, "20 eV": 6.72, "30 eV": 11.3, "50 eV": 14.3, "70 eV": 14.5, "100 eV": 13.5, "200 eV": 10.0, "500 eV": 5.59, "1000 eV": 3.31}, "its_peak": {"eV": 62, "Å²": 14.6}, "BEB_rate_coefficient_for_Maxwellian_electrons_m³_per_s": {"kT = 2 eV": {"value": 4.1e-16, "with_the_methods'_highest_and_lowest_ionisation_energies": [4.1e-16, 4.3e-16]}, "kT = 3 eV": {"value": 3.5e-15, "with_the_methods'_highest_and_lowest_ionisation_energies": [3.5e-15, 3.6e-15]}, "kT = 5 eV": {"value": 2.3e-14, "with_the_methods'_highest_and_lowest_ionisation_energies": [2.3e-14, 2.3e-14]}, "kT = 10 eV": {"value": 1.1e-13, "with_the_methods'_highest_and_lowest_ionisation_energies": [1.1e-13, 1.2e-13]}}, "on_G₀W₀'s_levels": {"G₀W₀_levels_[binding_eV,kinetic_eV,electrons,make-up]": [[9.2, 18.7, 1, "54% Br 4p, 25% Ge 4p"], [10.9, 19.1, 4, "100% Br 4p"], [11.1, 18.9, 2, "99% Br 4p"], [11.4, 17.8, 2, "99% Br 4p"], [11.6, 17.6, 2, "99% Br 4p"], [12.1, 15.2, 1, "82% Br 4p"], [12.5, 14.7, 1, "72% Br 4p, 25% Ge 4p"], [13.0, 16.4, 2, "74% Br 4p, 20% Ge 4p"], [13.4, 16.8, 2, "76% Br 4p"], [17.1, 13.5, 1, "42% Br 4p, 40% Ge 4s"], [17.6, 13.0, 1, "46% Ge 4s, 36% Br 4p"], [24.3, 13.6, 4, "89% Br 4s"], [25.0, 11.4, 2, "79% Br 4s"]], "BEB_cross_section_Å²": {"10 eV": 0.0813, "12 eV": 0.848, "15 eV": 3.75, "20 eV": 8.02, "30 eV": 13.0, "50 eV": 16.1, "70 eV": 16.1, "100 eV": 14.9, "200 eV": 11.0, "500 eV": 6.06, "1000 eV": 3.58}, "its_peak": {"eV": 59, "Å²": 16.3}, "BEB_rate_coefficient_for_Maxwellian_electrons_m³_per_s": {"kT = 2 eV": 5.5e-16, "kT = 3 eV": 4.5e-15, "kT = 5 eV": 2.8e-14, "kT = 10 eV": 1.3e-13}, "agreement": "Its first level, at 9.24 eV, is 1% above ωB97M-V's vertical ionisation energy without its spin–orbit shift. Its peak is 12% above that on Hartree–Fock's levels, and its rate at kT = 3 eV is 28% above theirs."}, "in_ωB97M-V": {"dipole_moment_D": 0.96, "mean_polarisability_Å³": 15.0}, "atoms_in_ωB97X-D3(BJ)_Å": "Ge 0.000 0.000 0.000; Br -0.301 1.514 -1.695; Br 1.177 1.007 1.690; Br 1.220 -1.769 -0.800", "run_times": ["ωB97X-D3(BJ) relaxations of a neutral species, with its vibrations, and its single points in four functionals and with spin–orbit coupling, and its ions at that structure, its Hartree–Fock orbitals and its dipole in small fields, in PySCF (4 atoms): 1,045 s on 4 vCPUs (AMD EPYC).", "ωB97X-D3(BJ) single points of a neutral and its cation, with the neutral's Hartree–Fock orbitals and G0W0 levels, in PySCF (4 atoms): 200 s on 4 vCPUs (Intel Xeon)."]}